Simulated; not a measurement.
{"formula": "MnTe", "space_group": "Pnma", "property": "orbital make-up of the electronic states", "method": {"name": "r²SCAN+rVV10, with Löwdin's projections of the states", "program": "our DFT code", "known_error": "In our tests on 61 crystals, our DFT code and VASP agreed within 0.05 eV on a centre and 1 point on a share nine times in ten, but another choice of orbitals often changes a share by 10 to 60% of itself, and typically moves a centre by 0.1 eV, or by 0.3 for an early metal's d and 0.7 for a metal's p."}, "notes": ["Our DFT code projects the states on free atoms' orbitals, made orthogonal by Löwdin's method, and our own script averages over energy, so counts and shares are approximate.", "A shell's centre is the mean energy of the middle 80% of its filled states, over all its element's atoms, and its marks are the means around their 10% and 90% points. Its count includes its share of the bonds, so a formally empty shell has one too.", "Energies are from the valence-band top, and states are counted down to −12 eV, or −17 for Te 5s and Te 5p. A shell may have gaps between its marks, so its centre is a mean and needn't be a level. Weight in a distant band can pull a mark far out, and the centre too.", "The shares of the highest filled and the lowest empty state are means over any states that are degenerate with them. Those within 0.3 eV can differ, since a flatter band nearby can outweigh that state.", "The rest of the states lies in shells that aren't named, such as most elements' outer s, or in no orbital, as between the atoms. Most metals' empty p shells aren't projected on, so their neighbours' counts and shares take in part of that weight.", "These states are calculated without spin–orbit coupling, which would split Te 5p.", "The remaining notes are on the crystal's structure and ground state.", "Without a U, the gap in r²SCAN+rVV10 of a compound with moments on an open d shell can be several times too narrow.", "With spin–orbit coupling a gap in r²SCAN+rVV10 is usually too narrow, so it needn't be nearer the real one than the gap without.", "r²SCAN+rVV10 can choose the wrong magnetic order, or give one to a crystal that really has none."], "caution": "The crystal's structure or ground state is in some doubt; see the notes after the results.", "values": {"filled_shells": {"Mn 3d": {"electrons_per_atom": 5.4, "centre_eV": -2.87, "lower_mark_eV": -3.8, "upper_mark_eV": -1.0}, "Te 5s": {"electrons_per_atom": 1.8, "centre_eV": -10.73, "lower_mark_eV": -11.1, "upper_mark_eV": -8.7}, "Te 5p": {"electrons_per_atom": 4.9, "centre_eV": -2.22, "lower_mark_eV": -4.1, "upper_mark_eV": -0.5}}, "shares_within_0.3_eV_of_the_valence_band_top_percent": {"Te 5p": 64, "Mn 3d": 32, "the rest": 3}, "shares_within_0.3_eV_of_the_conduction_band_bottom_percent": {"Mn 3d": 81, "Te 5p": 3, "the rest": 16}, "shares_of_the_highest_filled_state_percent": {"Te 5p": 61, "Mn 3d": 36, "Te 5s": 1, "the rest": 2}, "shares_of_the_lowest_empty_state_percent": {"Mn 3d": 81, "Te 5p": 2, "the rest": 17}}, "structure": {"cell": {"a": 7.043, "b": 4.513, "c": 7.493}, "sites": [["Mn", "4c", 0.1231, 0.25, 0.0955], ["Te", "4c", 0.2387, 0.25, 0.4426]], "relaxed_in": "r²SCAN+rVV10", "starting_structure": "a calculated one from the Materials Project"}, "ground_state": {"method": "r²SCAN+rVV10", "program": "our DFT code", "energy_above_hull_meV_per_atom": 45, "magnetic_order": "antiferromagnetic"}, "notes_on_the_results": {"notes": ["The remaining notes are on the crystal's structure and ground state.", "The crystal's relaxation moved far from the starting structure.", "The crystal's relaxation began in space group P2_1/m with 8 atoms in the primitive cell, and ended within 0.03 Å of the higher symmetry of space group Pnma.", "The crystal lies 45 meV per atom above another structure of this formula, one from our own calculations in space group P4/nmm.", "Another structure of this formula, a measured one (COD 1537607) in space group P6_3/mmc, lies 33 meV per atom below the crystal."]}, "run_times": {"this_property": ["Our DFT code, r²SCAN+rVV10 single point with density of states (8 atoms, 96 k-points, 768-point k-mesh for the density of states, spin-polarised): 61 s on 16 vCPUs (AMD EPYC)."]}}